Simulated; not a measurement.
{"formula": "Tl2Mn(SO4)2·6H2O", "space_group": "P2_1/c", "property": "effective masses", "method": {"name": "r²SCAN+U+rVV10 without spin–orbit coupling or phonons, as the bare bands' conductivity masses, averaged over each edge's carriers at 300 K", "program": "The DFT code and BoltzTraP2 26.3.1"}, "notes": ["A carrier's mass is the harmonic mean over directions.", "The distance to the next band is the least at one k-point, among the states within 0.1 eV of the edge.", "A density-of-states mass is that of one band with both spins which would hold as many carriers.", "Spin–orbit coupling on its heavy atoms can change the masses markedly.", "The moments are held in their order, which a real crystal may have lost at 300 K. Another order, even of nearly the same energy, can halve or double a heavy mass.", "Values are capped at 50 mₑ. A heavier mass is only rough, and the interpolation's noise can make it far too light.", "These masses can depend strongly on the U, and with the same U two codes differed by a quarter in one of our tests. Real carriers in such a crystal may hop as small polarons, which are left out.", "Coordinates of k are in the reciprocal axes of the conventional cell.", "The remaining notes are on the crystal's structure and ground state.", "In our tests on oxides of divalent Mn or Ni, the gap in r²SCAN with a U was mostly too narrow, by up to 1.8 eV.", "With spin–orbit coupling a gap in r²SCAN+U+rVV10 is usually too narrow, so it needn't be nearer the real one than the gap without.", "r²SCAN+U+rVV10 can choose the wrong magnetic order, or give one to a crystal that really has none."], "caution": "Some of these results are doubtful; see the notes after them.", "values": {"electron_mass_mₑ": 0.95, "electron_masses_by_direction_mₑ": {"at 3° from a": 0.67, "at 3° from the normal to the ab plane": 0.88, "along b": 1.9}, "electron_density_of_states_mass_mₑ": 1.0, "effective_density_of_conduction_states_at_300_K_per_cm3": 2.5e+19, "conduction_bottom_at": "zone-boundary point k = (0.5, 0, 0)", "distance_to_the_next_conduction_band_of_its_spin_eV": 0.07, "distance_to_the_conduction_bottom_of_the_other_spin_eV": 0.0, "hole_mass_mₑ": "over 50", "hole_masses_by_direction_mₑ": {"along a": 25, "normal to the ab plane": "over 50", "along b": "over 50"}, "hole_density_of_states_mass_mₑ": 12, "effective_density_of_valence_states_at_300_K_per_cm3": 1.1e+21, "valence_top_at": "zone-boundary point k = (0.5, 0, 0)", "distance_to_the_next_valence_band_of_its_spin_eV": 0.0, "distance_to_the_valence_top_of_the_other_spin_eV": 1.22}, "structure": {"cell": {"a": 6.144, "b": 12.361, "c": 9.17, "beta": 106.44}, "sites": [["Tl", "4e", 0.3549, 0.1528, 0.6433], ["Mn", "2a", 0, 0, 0], ["H", "4e", 0.007, 0.694, 0.6509], ["H", "4e", 0.0698, 0.6016, 0.7759], ["H", "4e", 0.0964, 0.1258, 0.2598], ["H", "4e", 0.328, 0.0936, 0.2277], ["H", "4e", 0.335, 0.6517, 0.5229], ["H", "4e", 0.3564, 0.5631, 0.4065], ["S", "4e", 0.2623, 0.6297, 0.087], ["O", "4e", 0.0284, 0.1192, 0.8269], ["O", "4e", 0.0469, 0.6724, 0.1087], ["O", "4e", 0.1692, 0.1136, 0.1789], ["O", "4e", 0.2156, 0.5607, 0.9503], ["O", "4e", 0.3175, 0.5736, 0.5021], ["O", "4e", 0.383, 0.5637, 0.2215], ["O", "4e", 0.4111, 0.7214, 0.0735]], "relaxed_in": "r²SCAN+U+rVV10 (U = 1.7 eV on Mn)", "starting_structure": "a calculated one from the Materials Project"}, "ground_state": {"method": "r²SCAN+U+rVV10", "program": "dft", "energy_above_hull_meV_per_atom": 0, "magnetic_order": "ferromagnetic", "kind_of_order_is_decided_in_this_method": false}, "notes_on_the_results": {"notes": ["Holes, whose edge lies at the zone-boundary point k = (0.5, 0, 0): 25.0 mₑ along a, 120 normal to the ab plane and 300 along b, with a harmonic mean of 58. Their density-of-states mass, that of one band with both spins which would hold as many carriers as all their valleys do, is 12.1 mₑ. At the edge's own wavevector, the next band of its spin lies 0.01 eV lower. Among the states within 0.1 eV of the edge, that vertical distance falls to zero. The other spin's edge lies about 1.22 eV lower.", "The remaining notes are on the crystal's structure and ground state.", "The crystal's strongest bonds, judged by their lengths, formed layers before its relaxation, and now form a three-dimensional network.", "The magnetic order is undecided, since the lowest states are too close to rank with confidence.", "The ground state's band edges weren't searched for again with spin–orbit coupling, so its gap with that may be too wide."], "on_the_method": {"known_error": "We have no test on magnets or on bands as narrow as its holes', whose masses depend strongly on the functional and the U, and whose real carriers often hop as small polarons."}}, "run_times": {"this_property": ["r²SCAN+U+rVV10 single point with band energies, 9 runs (62 atoms, 60 k-points, spin-polarised): from 36 s (bands at 1 k-point) to 2.8 min (bands at 160 k-points) on 16 vCPUs (AMD EPYC), summing to 15 min.", "BoltzTraP2, band interpolation and Boltzmann transport (62 atoms, 8 bands, 427 irreducible k-points): 10 s on 4 vCPUs (Intel Xeon).", "Together these used 4.1 vCPU-hours."]}}